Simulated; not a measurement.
{"formula": "C12H19N3O3", "space_group": "P2_1", "property": "orbital make-up of the electronic states", "method": {"name": "r²SCAN+rVV10, with Löwdin's projections of the states", "program": "our DFT code", "known_error": "In our tests on 61 crystals, our DFT code and VASP agreed within 0.05 eV on a centre and 1 point on a share nine times in ten, but another choice of orbitals often changes a share by 10 to 60% of itself, and typically moves a centre by 0.1 eV, or by 0.3 for an early metal's d and 0.7 for a metal's p."}, "notes": ["Our DFT code projects the states on free atoms' orbitals, made orthogonal by Löwdin's method, and our own script averages over energy, so counts and shares are approximate.", "A shell's centre is the mean energy of the middle 80% of its filled states, over all its element's atoms, and its marks are the means around their 10% and 90% points. Its count includes its share of the bonds, so a formally empty shell has one too.", "What a shell has below the lowest energy that is counted, as in the 2s bands of N, O and F, is left out, so its count can be short.", "Energies are from the valence-band top, and states are counted down to −12 eV. A shell may have gaps between its marks, so its centre is a mean and needn't be a level. Weight in a distant band can pull a mark far out, and the centre too.", "The shares of the highest filled and the lowest empty state are means over any states that are degenerate with them. Those within 0.3 eV can differ, since a flatter band nearby can outweigh that state.", "The rest of the states lies in shells that aren't named, such as most elements' outer s, or in no orbital, as between the atoms.", "The remaining notes are on the crystal's structure and ground state.", "In a crystal of molecules, the gap in r²SCAN+rVV10 was typically 35 to 45% narrower than by G₀W₀ in our tests."], "structure": {"cell": {"a": 7.967, "b": 6.325, "c": 12.691, "beta": 92.02}, "sites": [["C", "2a", 0.013, 0, 0.3544], ["C", "2a", 0.1208, 0.8053, 0.3749], ["C", "2a", 0.1393, 0.4712, 0.0834], ["C", "2a", 0.1857, 0.2632, 0.1057], ["C", "2a", 0.1931, 0.5681, 0.9924], ["C", "2a", 0.2229, 0.6509, 0.7486], ["C", "2a", 0.2837, 0.8299, 0.3162], ["C", "2a", 0.2826, 0.1523, 0.0355], ["C", "2a", 0.2932, 0.4595, 0.9223], ["C", "2a", 0.3154, 0.7693, 0.6621], ["C", "2a", 0.3357, 0.2494, 0.944], ["C", "2a", 0.3584, 0.5692, 0.827], ["H", "2a", 0.0479, 0.063, 0.6085], ["H", "2a", 0.0616, 0.5573, 0.1373], ["H", "2a", 0.1159, 0.4947, 0.3297], ["H", "2a", 0.1512, 0.8036, 0.4599], ["H", "2a", 0.1382, 0.3267, 0.7397], ["H", "2a", 0.143, 0.767, 0.7866], ["H", "2a", 0.1452, 0.1877, 0.1772], ["H", "2a", 0.1566, 0.7301, 0.9756], ["H", "2a", 0.2427, 0.2182, 0.4713], ["H", "2a", 0.2573, 0.8331, 0.2311], ["H", "2a", 0.3191, -0.0098, 0.0521], ["H", "2a", 0.3497, 0.9746, 0.3392], ["H", "2a", 0.3388, 0.4011, 0.551], ["H", "2a", 0.3665, 0.6955, 0.3334], ["H", "2a", 0.3536, 0.1369, 0.5804], ["H", "2a", 0.4115, 0.162, 0.8894], ["H", "2a", 0.4347, 0.7054, 0.8515], ["H", "2a", 0.4402, 0.4613, 0.7851], ["H", "2a", 0.4567, 0.2368, 0.4776], ["O", "2a", 0.0525, 0.1737, 0.3939], ["O", "2a", 0.35, 0.9587, 0.6805], ["O", "2a", 0.3587, 0.6655, 0.5822], ["N", "2a", 0.0341, 0.6155, 0.3381], ["N", "2a", 0.1213, 0.4751, 0.7102], ["N", "2a", 0.3472, 0.2492, 0.5198]], "relaxed_in": "r²SCAN+rVV10", "starting_structure": "a measured one from the Crystallography Open Database"}, "values": {"filled_shells": {"C 2p": {"electrons_per_atom": 2.7, "centre_eV": -4.56, "lower_mark_eV": -8.8, "upper_mark_eV": -0.9}, "H 1s": {"electrons_per_atom": 0.6, "centre_eV": -5.61, "lower_mark_eV": -9.4, "upper_mark_eV": -2.5}, "O 2p": {"electrons_per_atom": 4.7, "centre_eV": -2.78, "lower_mark_eV": -6.9, "upper_mark_eV": -0.4}, "N 2p": {"electrons_per_atom": 4.1, "centre_eV": -5.4, "lower_mark_eV": -8.7, "upper_mark_eV": -0.5}}, "shares_within_0.3_eV_of_the_valence_band_top_percent": {"N 2p": 32, "C 2p": 31, "O 2p": 27, "H 1s": 5, "the rest": 5}, "shares_within_0.3_eV_of_the_conduction_band_bottom_percent": {"C 2p": 86, "H 1s": 4, "O 2p": 1, "the rest": 9}, "shares_of_the_highest_filled_state_percent": {"N 2p": 49, "O 2p": 26, "C 2p": 13, "H 1s": 6, "the rest": 7}, "shares_of_the_lowest_empty_state_percent": {"C 2p": 85, "H 1s": 5, "O 2p": 1, "the rest": 9}}, "ground_state": {"method": "r²SCAN+rVV10", "program": "our DFT code", "energy_above_hull_meV_per_atom": 110, "magnetic_order": "none"}, "run_times": {"this_property": ["Our DFT code, r²SCAN+rVV10 single point with density of states (74 atoms, 48 k-points, 315-point k-mesh for the density of states): 5.2 min on 16 vCPUs (Intel Xeon)."]}}